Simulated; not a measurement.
{"formula": "Na2CaNiF6", "space_group": "P2_1/c", "property": "effective masses", "method": {"name": "r²SCAN+U without spin–orbit coupling or phonons, as the bare bands' conductivity masses, averaged over each edge's carriers at 300 K", "program": "The DFT code and BoltzTraP2 26.3.1"}, "notes": ["A carrier's mass is the harmonic mean over directions.", "The distance to the next band is the least at one k-point, among the states within 0.1 eV of the edge.", "A density-of-states mass is that of one band with both spins which would hold as many carriers.", "The moments are held in their order, which a real crystal may have lost at 300 K. Another order, even of nearly the same energy, can halve or double a heavy mass.", "Values are capped at 50 mₑ. A heavier mass is only rough, and the interpolation's noise can make it far too light.", "These masses can depend strongly on the U, and with the same U two codes differed by a quarter in one of our tests. Real carriers in such a crystal may hop as small polarons, which are left out.", "Coordinates of k are in the reciprocal axes of the conventional cell.", "The remaining notes are on the crystal's structure and ground state.", "In our tests on five chlorides and bromides, the gap in r²SCAN with a U was up to 1.5 eV too narrow. We have tested no fluoride, whose gap may be several eV too narrow.", "r²SCAN+U can choose the wrong magnetic order, or give one to a crystal that really has none."], "caution": "Some of these results are doubtful; see the notes after them.", "values": {"electron_mass_mₑ": 28, "electron_masses_by_direction_mₑ": {"normal to the ab plane": 15, "along b": 47, "along a": "over 50"}, "electron_density_of_states_mass_mₑ": 20, "effective_density_of_conduction_states_at_300_K_per_cm3": 2.3e+21, "conduction_bottom_at": "Γ", "distance_to_the_next_conduction_band_of_its_spin_eV": 0.0, "distance_to_the_conduction_bottom_of_the_other_spin_eV": 0.38, "hole_mass_mₑ": 35, "hole_masses_by_direction_mₑ": {"along b": 26, "at 6° from c": 34, "at 6° from the normal to the bc plane": "over 50"}, "hole_density_of_states_mass_mₑ": 21, "effective_density_of_valence_states_at_300_K_per_cm3": 2.5e+21, "valence_top_at": "zone-boundary point k = (0.5, 0.5, −0.5)", "distance_to_the_next_valence_band_of_its_spin_eV": 0.0, "distance_to_the_valence_top_of_the_other_spin_eV": 0.14}, "structure": {"cell": {"a": 5.512, "b": 5.77, "c": 9.649, "beta": 124.21}, "sites": [["Na", "4e", 0.2673, 0.061, 0.7482], ["Ca", "2a", 0, 0, 0], ["Ni", "2d", 0.5, 0, 0.5], ["F", "4e", 0.1401, 0.0592, 0.2656], ["F", "4e", 0.2664, 0.6819, 0.0618], ["F", "4e", 0.3963, 0.2082, 0.0713]], "relaxed_in": "r²SCAN+U (U = 2.4 eV on Ni)", "starting_structure": "a calculated one from the Alexandria database"}, "ground_state": {"method": "r²SCAN+U", "program": "dft", "energy_above_hull_meV_per_atom": 42, "magnetic_order": "ferromagnetic", "kind_of_order_is_decided_in_this_method": false}, "notes_on_the_results": {"notes": ["The conduction band comes within 0.02 eV of its bottom at the zone-boundary point k = (0.5, 0.5, −0.5) too.", "Electrons, whose edge lies at Γ: 14.8 mₑ normal to the ab plane, 47.0 along b and 50 along a, with a harmonic mean of 27.6. Their band comes within 0.02 eV of that edge at the zone-boundary point k = (0.5, 0.5, −0.5), where the gap counts as direct. Their density-of-states mass, that of one band with both spins which would hold as many carriers as all their valleys do, is 20.2 mₑ. Two bands of one spin meet at the edge, to within 5 meV. The other spin's edge lies about 0.38 eV higher.", "Holes, whose edge lies at the zone-boundary point k = (0.5, 0.5, −0.5): 25.5 mₑ along b, 33.9 at 6° from c and 56 at 6° from the normal to the bc plane, with a harmonic mean of 34.7. Their density-of-states mass, that of one band with both spins which would hold as many carriers as all their valleys do, is 21.5 mₑ. Two bands of one spin meet at the edge, to within 5 meV. The other spin's edge lies about 0.14 eV lower.", "HSE06 puts the valence top at Γ, so the holes' masses may differ from these.", "The remaining notes are on the crystal's structure and ground state.", "The magnetic order is undecided, since the lowest states are too close to rank with confidence."], "on_the_method": {"known_error": "We have no test on magnets or on bands as narrow as its electrons' and holes', whose masses depend strongly on the functional and the U, and whose real carriers often hop as small polarons."}}, "run_times": {"this_property": ["r²SCAN+U single point with band energies, 4 runs (20 atoms, 150 k-points, spin-polarised): from 19 s (bands at 67 k-points) to 2.2 min (bands at 320 k-points) on 16 vCPUs, summing to 4.8 min.", "BoltzTraP2, band interpolation and Boltzmann transport (20 atoms, 16 bands, 294 irreducible k-points): 6 s on 4 vCPUs (AMD EPYC).", "Together these used 77 vCPU-minutes."]}}